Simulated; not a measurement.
{"formula": "CaCuGe2O6", "space_group": "P2_1/c", "property": "effective masses", "method": {"name": "r²SCAN without spin–orbit coupling or phonons, as the bare bands' conductivity masses, averaged over each edge's carriers at 300 K", "program": "The DFT code and BoltzTraP2 26.3.1", "known_error": "We have no test on magnets or on bands as narrow as its electrons' and holes', whose masses depend strongly on the functional, and whose real carriers often hop as small polarons."}, "notes": ["A carrier's mass is the harmonic mean over directions.", "The distance to the next band is the least at one k-point, among the states within 0.1 eV of the edge.", "The moments are held in their order, which a real crystal may have lost at 300 K. Another order, even of nearly the same energy, can halve or double a heavy mass.", "Values are capped at 50 mₑ. A heavier mass is only rough, and the interpolation's noise can make it far too light.", "The remaining notes are on the crystal's structure and ground state.", "r²SCAN can choose the wrong magnetic order, or give one to a crystal that really has none."], "caution": "Some of these results are doubtful; see the notes after them.", "structure": {"cell": {"a": 10.115, "b": 9.236, "c": 5.188, "beta": 104.35}, "sites": [["Ca", "4e", 0.213, 0.0454, 0.0267], ["Cu", "4e", 0.2743, 0.661, 0.0258], ["Ge", "4e", 0.0073, 0.1488, 0.4193], ["Ge", "4e", 0.4487, 0.1507, 0.6517], ["O", "4e", 0.0608, 0.523, 0.822], ["O", "4e", 0.0999, 0.2522, 0.696], ["O", "4e", 0.1613, 0.6817, 0.2746], ["O", "4e", 0.3474, 0.0151, 0.7226], ["O", "4e", 0.3745, 0.635, 0.7589], ["O", "4e", 0.3978, 0.1912, 0.3038]], "relaxed_in": "r²SCAN", "starting_structure": "a measured one from the Crystallography Open Database"}, "values": {"electron_mass_mₑ": 42, "electron_masses_by_direction_mₑ": {"along c": 19, "along b": "over 50", "normal to the bc plane": "over 50"}, "electron_density_of_states_mass_mₑ": 17, "effective_density_of_conduction_states_at_300_K_per_cm3": 1.7e+21, "distance_to_the_next_conduction_band_of_its_spin_eV": 0.0, "hole_mass_mₑ": 19, "hole_masses_by_direction_mₑ": {"along b": 8.7, "along c": 25, "normal to the bc plane": "over 50"}, "hole_density_of_states_mass_mₑ": 10, "effective_density_of_valence_states_at_300_K_per_cm3": 8.4e+20, "distance_to_the_next_valence_band_of_its_spin_eV": 0.0}, "ground_state": {"method": "r²SCAN", "program": "dft", "energy_above_hull_meV_per_atom": 38, "magnetic_order": "antiferromagnetic"}, "notes_on_the_results": {"notes": ["Electrons: 18.9 mₑ along c, 53 along b and over 3700 normal to the bc plane, with a harmonic mean of 41.5. Their density-of-states mass, with all bands and valleys, is 16.6 mₑ. At the edge's own wavevector, the next band of its spin lies 0.03 eV higher. Among the states within 0.1 eV of the edge, that vertical distance falls to zero.", "Holes: 8.74 mₑ along b, 25.0 along c and over 1400 normal to the bc plane, with a harmonic mean of 19.3. Their density-of-states mass, with all bands and valleys, is 10.4 mₑ. At the edge's own wavevector, the next band of its spin lies 0.05 eV lower. Among the states within 0.1 eV of the edge, that vertical distance falls to zero.", "HSE06 puts a band edge in another valley, so the masses may differ from these.", "The gap of these bands, 1.57 eV, is well under HSE06's, 4.15, but HSE06 can overstate the gaps of such compounds, so either may be the nearer.", "The magnetic cell is twice as large as the crystal's primitive cell. That folds the bands, so the next band can be the same one, brought from another wavevector.", "The remaining notes are on the crystal's structure and ground state.", "Without a U, the gap in r²SCAN of a compound with moments on an open d shell can be several times too narrow."]}, "run_times": {"this_property": ["r²SCAN single point with band energies, 8 runs (80 atoms, 48 k-points, spin-polarised): from 75 s (bands at 2 k-points) to 21 min (bands at 160 k-points) on 16 vCPUs, summing to 57 min.", "BoltzTraP2, band interpolation and Boltzmann transport (80 atoms, 24 bands, 163 irreducible k-points): 7 s on 4 vCPUs (AMD EPYC).", "Together these used 15 vCPU-hours."]}}